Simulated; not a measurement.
{"formula": "LuRuH4", "space_group": "Ama2", "property": "relaxed structure and formation energy", "method": {"name": "r²SCAN", "program": "dft", "known_error": "On compounds other than oxides and halides in our tests, it missed measured formation enthalpies by 0.06 eV per atom and volumes by 1.6% on average. Its competing phases and elements may have used any of our builds. Put on one zero, their energies agreed within 0.13 meV per atom in nine of ten, but about one magnetic run in fifty ended in another state."}, "notes": ["A learned potential took the relaxation's first steps, and DFT finished it. No distortion of lower symmetry was looked for, except any that an order of spins or orbitals brings, so the crystal may be unstable against one.", "The hull is built from a list of measured and predicted phases of these elements, in the same method. Most of those were relaxed by a learned potential and then loosely by DFT, which in a few left the potential's cell as it was.", "In our tests the cohesive energies of 22 transition metals missed by 0.4 eV per atom on average, and a compound carries its elements' errors in proportion.", "The states at the Fermi level are averaged over about 0.1 eV.", "The formation energy leaves out zero-point energy, which matters with so much hydrogen.", "A label such as H1 counts that element's sites, in the structure's order.", "The formation energy is relative to hcp Lu (ferromagnetic in r²SCAN, unlike the real metal; the moments lower that metal by about 25 meV per Lu atom), hcp Ru and H₂ molecules.", "Our list of phases has no other structure of this formula, so none was compared."], "values": {"formation_energy_eV_per_atom": -0.513, "energy_above_hull_meV_per_atom": 0, "cohesive_energy_eV_per_atom": 3.84, "band_gap_eV": 0.0, "states_at_fermi_level_per_eV_per_atom": 0.1, "unenhanced_sommerfeld_coefficient_mJ_per_K2_per_mol_of_atoms": 0.24, "density_g_per_cm3": 9.14, "volume_Å3_per_atom": 8.48, "magnetic_order": "none", "dimensions_of_bonding": 3, "is_polar": true, "nearest_neighbours_Å": {"Ru–H": 1.66, "Lu–H": 2.27}, "neighbours": {"Lu": "11 H at 2.27 to 2.63 Å and 7 Ru at 3.03 to 3.25 Å", "Ru": "6 H (5 at 1.66 to 1.76 and 1 at 2.12 Å), 7 Lu at 3.03 to 3.25 Å and 2 Ru at 3.13 Å", "H1": "2 Ru at 1.73 Å (130° apart) and 2 Lu at 2.27 Å", "H2": "2 Ru at 1.76 and 2.12 Å (177° apart) and 3 Lu (2 at 2.34 and 1 at 2.63 Å)", "H3": "1 Ru at 1.66 Å and 3 Lu (1 at 2.28, 1 at 2.30 and 1 at 2.40 Å)"}, "shortest_distances_of_other_pairs_Å": {"Lu–Lu": 3.81}, "lowest_mixture_of_other_formulas": [{"formula": "LuH3", "space_group": "P-3c1", "share_of_atoms": 0.667, "formation_energy_eV_per_atom": -0.685, "structure_is_from": "the Materials Project"}, {"formula": "H2", "share_of_atoms": 0.167}, {"formula": "Ru", "share_of_atoms": 0.167}], "energy_above_that_mixture_meV_per_atom": -56}, "structure": {"cell": {"a": 4.603, "b": 11.391, "c": 3.883}, "sites": [["Lu", "4b", 0.25, 0.1334, 0], ["Ru", "4b", 0.25, 0.4068, -0.007], ["H", "4a", 0, 0, 0.6819], ["H", "4b", 0.25, 0.4027, 0.5392], ["H", "8c", 0.01, 0.1946, 0.4807]], "relaxed_in": "r²SCAN", "before_relaxation": {"source": "a guess, made by putting other elements into another crystal's structure, and relaxing or resizing it with learned potentials", "space_group": "Ama2", "cell": {"a": 4.65, "b": 11.302, "c": 3.777}, "sites": [["Lu", "4b", 0.25, 0.135, 0], ["Ru", "4b", 0.25, 0.4104, 0.0017], ["H", "4a", 0, 0, 0.6914], ["H", "4b", 0.25, 0.4029, 0.524], ["H", "8c", 0.0048, 0.1932, 0.4866]]}}, "notes_on_the_results": {"notes": ["Through its 11 H, Lu shares faces with 2 Lu and 3 Ru, edges with 6 Lu and 3 Ru, and corners with 2 Lu and 1 Ru. Through its 6 H, Ru shares faces with 3 Lu, edges with 3 Lu, and corners with 1 Lu and 4 Ru (Ru–H–Ru 130 to 177°).", "The relaxed crystal is itself among the listed phases, one built by analogy with a form of SmRuH₄.", "No lower state came from starting with parallel spins."]}, "run_times": {"relaxation_and_ground_state": ["The learned potential PET-MAD, first guess at the structure, which DFT may not use (12 atoms): 12 s on 4 vCPUs (Intel Xeon).", "r²SCAN single point, 5 runs (12 atoms): from 15 s (324 k-points, light settings) to 33 s (864 k-points) on 4 vCPUs (Intel Xeon), summing to 2.1 min.", "r²SCAN relaxation (12 atoms, 420 k-points, 7 steps): 17 s on 16 vCPUs (Intel Xeon).", "r²SCAN single point with band energies (12 atoms, 480 k-points, bands at 318 k-points): 18 s on 16 vCPUs (Intel Xeon).", "Together these used 18 vCPU-minutes."]}}